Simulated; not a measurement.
{"formula": "CsHgInI4", "space_group": "P2_1/m", "property": "electric field gradients and quadrupole couplings", "method": {"name": "r²SCAN+rVV10", "program": "dft", "known_error": "These runs use's own PAW data, which differ from the ground state's."}, "notes": ["The gradients are for atoms at rest. Vzz is the tensor's principal value of largest size. A coupling is the size of eQVzz/h, for the isotope's tabulated quadrupole moment Q (Stone, IAEA, INDC(NDS)-0833, 2021). A site's number counts its element's sites in the structure's order.", "Spin–orbit coupling is left out, which can move the gradients at and beside Hg, In and I. In our tests it moved some heavy elements' by next to nothing, and Bi's in Bi₂Se₃ by over half.", "We haven't compared a gradient at Hg with measurement, so the known error doesn't cover it.", "The remaining notes are on the crystal's structure and ground state.", "The gap of a halide in r²SCAN+rVV10 is typically 25 to 35% too narrow, by our tests."], "values": {"sites": {"Cs": {"Vzz_1e21_V_per_m2": -2.78, "asymmetry": 0.16, "isotope": "133Cs", "quadrupole_coupling_size_MHz": 0.231, "highest_NQR_line_MHz": 0.049}, "Hg": {"Vzz_1e21_V_per_m2": 3.26, "asymmetry": 0.32, "Vzz_axis": "at 67° to its shortest bond (to I)", "isotope": "201Hg", "quadrupole_coupling_size_MHz": 30.5, "highest_NQR_line_MHz": 15.5}, "In": {"Vzz_1e21_V_per_m2": -3.6, "asymmetry": 0.73, "isotope": "115In", "quadrupole_coupling_size_MHz": 67.2, "highest_NQR_line_MHz": 10.7}, "I1": {"Vzz_1e21_V_per_m2": 60.4, "asymmetry": 0.02, "isotope": "127I", "quadrupole_coupling_size_MHz": 1005, "highest_NQR_line_MHz": 301}, "I2": {"Vzz_1e21_V_per_m2": 49.7, "asymmetry": 0.11, "isotope": "127I", "quadrupole_coupling_size_MHz": 826, "highest_NQR_line_MHz": 247}, "I3": {"Vzz_1e21_V_per_m2": 54.4, "asymmetry": 0.13, "isotope": "127I", "quadrupole_coupling_size_MHz": 905, "highest_NQR_line_MHz": 271}}}, "structure": {"cell": {"a": 9.248, "b": 8.207, "c": 8.635, "beta": 104.52}, "sites": [["Cs", "2e", 0.2225, 0.25, 0.4074], ["Hg", "2e", 0.2105, 0.25, 0.9266], ["In", "2e", 0.6858, 0.25, 0.2738], ["I", "2e", 0.8646, 0.25, 0.0668], ["I", "2e", 0.8708, 0.25, 0.5814], ["I", "4f", 0.4983, 0.0146, 0.7552]], "relaxed_in": "r²SCAN+rVV10", "starting_structure": "a calculated one from the Alexandria database"}, "ground_state": {"method": "r²SCAN+rVV10", "program": "dft", "energy_above_hull_meV_per_atom": 57, "magnetic_order": "none"}, "run_times": {"this_property": ["r²SCAN+rVV10 single point with electric field gradients (14 atoms, 72 k-points): 51 s on 4 vCPUs (Intel Xeon)."]}}